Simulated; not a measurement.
{"formula": "Rb3K3CdBr8", "space_group": "R-3m", "property": "Bader charges", "method": {"name": "r²SCAN+rVV10, with Bader's analysis of the density", "program": "our DFT code", "known_error": "In our tests on over 100 crystals, our DFT code's and VASP's mean charges of an element differed by 0.01 e in the median, and by about 0.3 e at most, in perchlorates, where our DFT code's match a calculation with all the electrons."}, "notes": ["Sites are numbered by element in the order of the structure's list, and are given only where an element's atoms differ by 0.05 e or more.", "A Bader charge is not an oxidation state: in a salt it's usually smaller, and in an alloy it also counts how the atoms share the space.", "Our own script averages the atoms' charges, and gives any maximum of the density on a bond between two like atoms of a non-metal or metalloid to those atoms.", "The remaining notes are on the crystal's structure and ground state.", "The gap of a halide in r²SCAN+rVV10 is typically 25 to 35% too narrow, by our tests."], "values": {"mean_charges_e": {"Rb": 0.84, "K": 0.84, "Cd": 1.1, "Br": -0.77}, "charges_of_unlike_sites_e": {"Br1": -0.83, "Br2": -0.75}, "mean_basin_volumes_Å3": {"Rb": 28.8, "K": 22.1, "Cd": 17.6, "Br": 43.7}}, "structure": {"cell": {"a": 9.248, "c": 23.42}, "sites": [["Rb", "9d", 0.5, 0, 0.5], ["K", "9e", 0.5, 0, 0], ["Cd", "3a", 0, 0, 0], ["Br", "6c", 0, 0, 0.2545], ["Br", "18h", 0.1448, 0.8552, 0.0687]], "relaxed_in": "r²SCAN+rVV10", "starting_structure": "a calculated one from the Alexandria database"}, "ground_state": {"method": "r²SCAN+rVV10", "program": "our DFT code", "energy_above_hull_meV_per_atom": 32, "magnetic_order": "none"}, "notes_on_the_results": {"notes": ["The basins leave out 10% of the cell, where the density is under 0.001 electrons per bohr³."]}, "run_times": {"this_property": ["Our DFT code, r²SCAN+rVV10 single point with Bader charges (15 atoms, 4×4×4 k-mesh): 54 s on 4 vCPUs (Intel Xeon)."]}}